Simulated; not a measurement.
{"formula": "KCuS", "space_group": "Pnma", "property": "doping limits", "method": {"name": "r²SCAN+rVV10 supercells of the charged native defects, at one k-point, corrected for their size, and set against HSE06's band edges", "program": "VASP 6.6.1, with our DFT code for the band edges and the permittivity, and pydefect 0.10.1 for the correction", "known_error": "Where two crystals' limits differed by 0.75 eV or more, the one with the lower value had reached the higher measured carrier density in 26 of 26 p-type pairs, mostly against three oxides, and 36 of 47 n-type ones, and in wide gaps the limits can be too hopeful by 0.7 eV or more."}, "notes": ["The limits are from vacancies of K, Cu and S; interstitial K, Cu and S; the antisites S on K, S on Cu, K on S and Cu on S. Net charges are in brackets, with any spin. With its electrons paired, each is taken at its usual charges, or, if it has none, at growing charges of both signs, up to one that is too great for it, and beyond 4 only as far as its ions' full charges lead. Unpaired electrons are tried where one of those states has a level for them. A listed state needn't be the defect's stable one anywhere in the gap, and at a high charge may include carriers that the host traps beside it. The supercell has 48 atoms, and its images lie 12.1 Å apart. There, at one mean-value k-point, away from Γ, VASP relaxed 45 defect structures with PBEsol, and then, with r²SCAN+rVV10, each defect's best at each charge that it held. A relaxation stops, often at its first step in the second functional, once it is predicted to gain under 4 meV more in the first or 8 meV in the second, and that gain is counted. One that runs out of steps may have up to 50 meV left. The size correction (after Kumagai and Oba) uses a static permittivity of 5.1 to 6.7 by axis.", "A limit is the Fermi level at which the first of these native defects costs nothing, and says nothing of whether a dopant dissolves or is shallow.", "The remaining notes are on the crystal's structure and ground state.", "A real form can lie above another if it is made at high pressure or temperature. DFT can also misrank two forms, as r²SCAN puts rutile above anatase, and hcp Co above bcc.", "r²SCAN+rVV10 puts Cu's and Ag's filled d levels too high, so such a compound's gap is typically 0.6 to 1.1 eV too narrow, and can close."], "values": {"host_band_gap_eV": 2.94, "p_type_limit_above_valence_band_eV": 0.53, "n_type_limit_below_conduction_band_eV": 0.52, "growth_for_these_limits": "the only one that competing phases leave", "are_only_lower_bounds": true}, "structure": {"cell": {"a": 10.629, "b": 5.224, "c": 6.179}, "sites": [["K", "4c", 0.1556, 0.25, 0.4791], ["Cu", "4a", 0, 0, 0], ["S", "4c", 0.4114, 0.25, 0.7278]], "relaxed_in": "r²SCAN+rVV10", "starting_structure": "a calculated one from the Materials Project"}, "ground_state": {"method": "r²SCAN+rVV10", "program": "our DFT code", "energy_above_hull_meV_per_atom": 24, "magnetic_order": "none"}, "notes_on_the_results": {"notes": ["Aligned by the mean electrostatic potential, HSE06's valence-band top lies 0.70 eV below r²SCAN+rVV10's, and its conduction-band bottom 0.34 eV above r²SCAN+rVV10's, whose gap is 1.90 eV with the supercell's settings. HSE06 can make a gap this wide too narrow, and both limits too hopeful. In our tests the limits were up to 0.7 eV too hopeful in main-group oxides and nitrides, and the gaps fell shortest in salts, while those of titanates and a tantalate were about right. The chemical potentials are bounded by the crystal's competing phases, calculated in our DFT code with r²SCAN+rVV10 at 0 K. Any lower form of its own formula is ignored. These energies put the crystal 24 meV per atom above its competing phases of other formulas, which is within the functional's error, so it is taken as level with them, which narrows the chemical potentials' range or fixes them.", "p-type limit: 0.53 eV, counted from the valence-band top into the gap. With the Fermi level there, interstitial K (+) costs nothing. This is with chemical potentials, counted from the elements at 0 K, of −1.33 eV for K, 0.00 eV for Cu and −1.24 eV for S, in equilibrium with elemental Cu, solid K₃Cu₄S₄ from the Materials Project and solid K₃CuS₂ (structure by analogy). The limit depends on how stable solid K₃CuS₂ really is, for which only a predicted structure was used.", "In that growth, with the Fermi level at the valence-band top, the formation energies, in the order in which the donors would pin it, are −0.53 eV for interstitial K (+), −0.02 eV for interstitial Cu (+), 2.11 eV for K on S (2+, spin 1/2), 1.97 eV for S on Cu (+), 2.01 eV for the S vacancy (+, spin 1/2), 2.11 eV for K on S (+), 2.60 eV for Cu on S (+) and 3.06 eV for S on K (+). Interstitial K (+) has 4 S at 3.04 to 3.64 Å, 3 K at 3.05 to 3.27 Å and 4 Cu at 3.20 to 3.59 Å.", "n-type limit: 0.52 eV, counted from the conduction-band bottom into the gap. With the Fermi level there, the Cu vacancy (−) costs nothing. This is in the same growth.", "In that growth, with the Fermi level at the conduction-band bottom, the formation energies, in the order in which the acceptors would pin it, are −0.52 eV for the Cu vacancy (−), −0.23 eV for the K vacancy (−), −0.30 eV for interstitial S (2−), 0.14 eV for interstitial S (−, spin 1/2), 0.43 eV for S on K (2−, spin 1/2), 0.91 eV for S on K (3−), 1.26 eV for S on K (−) and 3.65 eV for Cu on S (−). Where a defect costs more at a greater charge, by these energies it never takes that charge with the Fermi level in the gap. Around the Cu vacancy (−), its 2 nearest S (at first 2.14 Å away) move about 0.2 Å outwards.", "The S vacancy (2+), S on K (3+), S on K (2+), S on Cu (3+), S on Cu (2+), K on S (3+), Cu on S (3+) and Cu on S (2+) are left out, since each doesn't hold that charge here, and takes electrons from the valence band or from distant atoms. The S vacancy (2−), the S vacancy (−), K on S (−), Cu on S (3−) and Cu on S (2−) are left out, since each doesn't hold that charge here, and gives electrons to the conduction band or to distant atoms. Whether a defect holds a charge was tested only in PBEsol or r²SCAN, so a state that is left out might be held with the Fermi level between r²SCAN's band edge and HSE06's. The p-type limit lies beyond r²SCAN's own band edge, so such a state could pin the Fermi level sooner. Cu on K wasn't calculated, being neutral at the ions' usual charges. But such an added ion may take another charge, so a limit may be too hopeful.", "The remaining notes are on the crystal's structure and ground state.", "Another structure of this formula, one from Alexandria in space group Cmcm, lies 12 meV per atom below the crystal."]}, "run_times": {"this_property": ["Our DFT code, r²SCAN single point, 2 runs (12 atoms): 11 s (36 k-points) and 14 s (108 k-points) on 4 vCPUs (AMD EPYC).", "Our DFT code, r²SCAN single point with band energies (12 atoms, 36 k-points, bands at 67 k-points): 7 s on 16 vCPUs (AMD EPYC).", "Our DFT code, r²SCAN single point with band energies (12 atoms, 36 k-points, bands at 15 k-points): 12 s on 4 vCPUs (AMD EPYC).", "Our DFT code, HSE06 single point with band energies (12 atoms, 32 k-points, bands at 1 k-point): 89 s on 16 vCPUs (AMD EPYC).", "Our DFT code, r²SCAN single point with band energies (12 atoms, 64 k-points, bands at 4 k-points): 13 s on 4 vCPUs (AMD EPYC).", "Our DFT code, r²SCAN DFPT Γ-point phonons, permittivity and Born charges with their ground state (12 atoms, 48 k-points, further k-points of its own for the field's response): 76 s on 16 vCPUs (AMD EPYC).", "pydefect, finite-size charge corrections, 61 runs: 2 to 3 s each on 4 vCPUs, summing to 2.2 min.", "Its runs, timed or not, include those on the perfect crystal, and any on an element, but not those behind its hull of competing phases."]}}